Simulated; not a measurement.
{"formula": "Ir3Zn22", "space_group": "C2/m", "property": "orbital make-up of the electronic states", "method": {"name": "r²SCAN, with Löwdin's projections of the states", "program": "our DFT code", "known_error": "In our tests on 61 crystals, our DFT code and VASP agreed within 0.05 eV on a centre and 1 point on a share nine times in ten, but another choice of orbitals often changes a share by 10 to 60% of itself, and typically moves a centre by 0.1 eV, or by 0.3 for an early metal's d and 0.7 for a metal's p."}, "notes": ["Our DFT code projects the states on free atoms' orbitals, made orthogonal by Löwdin's method, and our own script averages over energy, so counts and shares are approximate.", "A shell's centre is the mean energy of the middle 80% of its filled states, over all its element's atoms, and its marks are the means around their 10% and 90% points. Its count includes its share of the bonds, so a formally empty shell has one too.", "In our tests against measurement (in arXiv:1505.05245 and arXiv:2007.11150), r²SCAN put the d states of Zn and Cd 1.6 to 3.2 eV too high.", "Energies are from the Fermi level, and states are counted down to −12 eV, or −17 for Zn 3d. A shell may have gaps between its marks, so its centre is a mean and needn't be a level. Weight in a distant band can pull a mark far out, and the centre too.", "Densities of states are of both spins, and are converged to about 5%, except beside narrow peaks and in dips. Those at the Fermi level are averaged over about 0.1 eV, so beside a steep edge they take in its tail.", "These states are calculated without spin–orbit coupling, which would split Ir 5d."], "caution": "Some of these results are doubtful; see the notes after them.", "values": {"filled_shells": {"Ir 5d": {"electrons_per_atom": 8.6, "centre_eV": -3.03, "lower_mark_eV": -6.0, "upper_mark_eV": -1.3}, "Zn 3d": {"electrons_per_atom": 10.0, "centre_eV": -7.69, "lower_mark_eV": -8.4, "upper_mark_eV": -7.1}}, "states_at_the_fermi_level_per_eV_per_atom": 0.27, "mean_states_per_eV_per_atom_in_ranges_from_the_fermi_level": {"−1.5 to 0 eV": 0.3, "−0.3 to 0 eV": 0.3, "0 to 0.3 eV": 0.24, "0 to 1.5 eV": 0.19}, "shares_at_the_fermi_level_percent": {"Ir 5d": 21, "Zn 3d": 2, "the rest": 77}, "states_at_the_fermi_level_per_eV_per_atom_of_its_element": {"Ir 5d": 0.47, "Zn 3d": 0.007}}, "structure": {"cell": {"a": 13.331, "b": 7.55, "c": 7.655, "beta": 110.07}, "sites": [["Ir", "2a", 0, 0, 0], ["Ir", "4i", 0.3422, 0, 0.5556], ["Zn", "4h", 0, 0.3202, 0.5], ["Zn", "4i", 0.0282, 0, 0.673], ["Zn", "4i", 0.1699, 0, 0.2832], ["Zn", "4i", 0.3127, 0, 0.8796], ["Zn", "4i", 0.3566, 0, 0.2246], ["Zn", "8j", 0.043, 0.2988, 0.1868], ["Zn", "8j", 0.1576, 0.1847, 0.9534], ["Zn", "8j", 0.1918, 0.1915, 0.6053]], "relaxed_in": "r²SCAN", "starting_structure": "a guess, made by putting other elements into another crystal's structure, and relaxing or resizing it with learned potentials"}, "ground_state": {"method": "r²SCAN", "program": "our DFT code", "energy_above_hull_meV_per_atom": 0, "magnetic_order": "none"}, "notes_on_the_results": {"notes": ["Within 1.5 eV of the Fermi level the density of states, per eV and atom and averaged over about 0.1 eV, is highest (0.35) at the lower end of that range. Within 1.5 eV of the Fermi level it is lowest (0.14) at +1.00 eV.", "The rest of the states lies in shells that aren't named, such as most elements' outer s, or in no orbital, as between the atoms. At the Fermi level it is so large that the named shells are a poor description. Most metals' empty p shells aren't projected on, so their neighbours' counts and shares take in part of that weight."]}, "run_times": {"this_property": ["Our DFT code, r²SCAN single point with density of states (25 atoms, 180 k-points, 1,089-point k-mesh for the density of states): 2.8 min on 16 vCPUs (Intel Xeon)."]}}